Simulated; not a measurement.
{"formula": "K2TeCl6", "space_group": "P2_1/c", "property": "orbital make-up of the electronic states", "method": {"name": "r²SCAN+rVV10, with Löwdin's projections of the states", "program": "our DFT code", "known_error": "In our tests on 61 crystals, our DFT code and VASP agreed within 0.05 eV on a centre and 1 point on a share nine times in ten, but another choice of orbitals often changes a share by 10 to 60% of itself, and typically moves a centre by 0.1 eV, or by 0.3 for an early metal's d and 0.7 for a metal's p."}, "notes": ["Our DFT code projects the states on free atoms' orbitals, made orthogonal by Löwdin's method, and our own script averages over energy, so counts and shares are approximate.", "A shell's centre is the mean energy of the middle 80% of its filled states, over all its element's atoms, and its marks are the means around their 10% and 90% points. Its count includes its share of the bonds, so a formally empty shell has one too.", "Energies are from the valence-band top, and states are counted down to −17 eV. A shell may have gaps between its marks, so its centre is a mean and needn't be a level. Weight in a distant band can pull a mark far out, and the centre too.", "The shares of the highest filled and the lowest empty state are means over any states that are degenerate with them. Those within 0.3 eV can differ, since a flatter band nearby can outweigh that state.", "The rest of the states lies in shells that aren't named, such as most elements' outer s, or in no orbital, as between the atoms. Most metals' empty p shells aren't projected on, so their neighbours' counts and shares take in part of that weight.", "These states are calculated without spin–orbit coupling, which would split Te 5p.", "The remaining notes are on the crystal's structure and ground state.", "The gap of a halide in r²SCAN+rVV10 is typically 25 to 35% too narrow, by our tests.", "With spin–orbit coupling a gap in r²SCAN+rVV10 is usually too narrow, so it needn't be nearer the real one than the gap without."], "structure": {"cell": {"a": 6.997, "b": 7.328, "c": 12.099, "beta": 124.46}, "sites": [["K", "4e", 0.2713, 0.0683, 0.7505], ["Te", "2a", 0, 0, 0], ["Cl", "4e", 0.1769, 0.0079, 0.2507], ["Cl", "4e", 0.229, 0.7095, 0.0335], ["Cl", "4e", 0.3353, 0.1957, 0.0387]], "relaxed_in": "r²SCAN+rVV10", "starting_structure": "a calculated one from the Materials Cloud three-dimensional crystals database, as copied in the data set Massive Atomic Diversity"}, "values": {"filled_shells": {"K 3p": {"electrons_per_atom": 6.0, "centre_eV": -12.09, "lower_mark_eV": -12.1, "upper_mark_eV": -12.0}, "Te 5s": {"electrons_per_atom": 2.0, "centre_eV": -10.48, "lower_mark_eV": -15.8, "upper_mark_eV": -0.2}, "Te 5p": {"electrons_per_atom": 2.6, "centre_eV": null, "lower_mark_eV": null, "upper_mark_eV": -4.6}, "Cl 3p": {"electrons_per_atom": 5.5, "centre_eV": -2.08, "lower_mark_eV": -4.1, "upper_mark_eV": -1.1}}, "shares_within_0.3_eV_of_the_valence_band_top_percent": {"Cl 3p": 82, "Te 5s": 17, "the rest": 1}, "shares_within_0.3_eV_of_the_conduction_band_bottom_percent": {"Te 5p": 54, "Cl 3p": 37, "the rest": 9}, "shares_of_the_highest_filled_state_percent": {"Cl 3p": 82, "Te 5s": 17, "the rest": 1}, "shares_of_the_lowest_empty_state_percent": {"Te 5p": 55, "Cl 3p": 36, "the rest": 10}}, "ground_state": {"method": "r²SCAN+rVV10", "program": "our DFT code", "energy_above_hull_meV_per_atom": 0, "magnetic_order": "none"}, "notes_on_the_results": {"notes": ["Part of Te 5p lies far down, among the s bands, which pull its lower mark down to −14.7 eV, and can pull its centre too, which comes out at −5.82 eV, so neither is given as a value.", "The highest energy at which K 3p holds most of the states is −12.03 eV, and the next band begins 1.30 eV above that."]}, "run_times": {"this_property": ["Our DFT code, r²SCAN+rVV10 single point with density of states (18 atoms, 48 k-points, 384-point k-mesh for the density of states): 58 s on 16 vCPUs (AMD EPYC)."]}}